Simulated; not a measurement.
{"film": "amorphous In–Zn oxide (In:Zn = 5:1)", "defect": "one added H", "method": "Plane-wave PAW DFT in VASP 6.6.1, with the potentials In_d, Ga_d_GW, Zn, O and H, at 450 eV, in a periodic amorphous cell of about 72 metal atoms, made self-consistent at the one k-point (¼, ¼, ¼). Each run begins with a rough one in PBEsol, which in a charged cell gives a BRMIX warning, as it starts from neutral atoms. Every run is a single point at a structure that r²SCAN relaxed in our DFT code, in a cell that a learned potential had quenched. A defect's structure is a minimum from a search about one site. It needn't be the lowest there, nor its charge the stable one. The cell has one defect for about 100 O, and a uniform background cancels any charge. Its O are matched to the perfect film's by the least movement, which also names any vacant site, and a distance from the defect is from the nearest of that site and its H. r²SCAN and LAK are meta-GGAs, and HSE06 is a screened hybrid. A quadrupole coupling, as NMR sees it, is C_Q = eQV_zz/h, where V_zz is the largest principal value in size of the electric field gradient at the nucleus, with the atoms at rest and no spin. η is that tensor's asymmetry, from 0 to 1, and near 1 the sign of C_Q means little. Q is 2.85783 for ²H, −25.58 for ¹⁷O, 772 for ¹¹⁵In, 107 for ⁷¹Ga and 122 for ⁶⁷Zn, in mb (Pyykkö, Mol. Phys. 116, 1328, 2018), the last good to 8%. The cores are frozen, so their polarisation is left out. The atoms described are any H, any hydroxyl's O, the nearest metal to any H on metal and, where electrons are trapped, the nearby metal or pair of metals whose spheres gain most s electrons in r²SCAN. Beside an H, those must also match the metals that hold the electrons in our DFT code. If that leaves no O or no metal, the most changed one is added, which is that within 4 Å whose 1s level the defect moves most, up or down. In, Ga and Zn count as bonded to O within 2.65, 2.35 and 2.5 Å, and to H within 2.45, 2.2 and 2.25, and H to O within 1.3.", "film's_making": "The film is modelled by 7 cubic, periodic and stoichiometric cells of 174 atoms, with no surface and no hydrogen of their own. A learned potential cooled each from a melt, at 30 K/ps from 1,900 to 700 K, at no pressure. Most compositions were cooled more slowly, but those like this one then tend to crystallise. 1 more of this film's cells was dropped for beginning to crystallise. r²SCAN relaxed the cells to zero pressure, though a cube keeps a shear stress of about 1 GPa, and aged them: it put a vacancy (neutral, and +2) or a proton at each O, or a hydride beside each metal atom, relaxed, undid that and relaxed again, and kept any form that was over 0.04 eV lower with no O–O or metal–metal bond. A wider search can still find lower ones. A sputtered or ALD film isn't made so, and its structure may differ.", "known_errors": "Against PySCF's r²SCAN with all electrons in 11 small molecules, the gradients at In, Ga and Zn were on average 10 to 12% too small with the usual potentials, and 2 to 4% with semicore ones, which free the next s and p shells. With either they were about 4% too small at O, and 3% too large at H. In four cells of amorphous InGaZnO₄, semicore potentials raised In's by 10%, Ga's by 9% and Zn's by 4%. No value here is corrected for that. In five defects' cells with the usual potentials, a cutoff of 600 eV or four k-points moved an element's in r²SCAN by under 1% on average. No larger cell was tried, and no second code has repeated a film.", "lab_check": "Against seven measured couplings of Zn, Ga and O in crystalline oxides and hydroxides, r²SCAN's median miss was 20%, which misses our bar of 15%, LAK's 20% and HSE06's 18%. r²SCAN's were 20 to 26% too small at three Ga, 43% at the one Zn, and up to 17% too large at three O. With semicore potentials, which we tried afterwards, its median miss was 18%. We found none at In or H, or in a film.", "series": "Quadrupole couplings: added H atoms in amorphous In–Zn oxide (In:Zn = 5:1)", "cell": {"name": "cell 3, site 94", "atoms_with_no_defect": "In60 Zn12 O102", "side_Å": 13.24, "film's_density_g/cm³": 6.63}, "charge": "+1", "hydrogen_is": "a hydroxyl", "atoms_within_4_Å_of_the_defect_or_described_below,_by_their_numbers_in_this_cell,_xyz_in_Å": "H 174: 0.00 0.00 0.00; O 105: -0.84 -0.34 -0.33; O 134: 1.56 -1.51 -0.17; Zn 63: -0.27 -1.05 -2.12; O 112: 1.67 1.74 -0.30; In 44: -2.07 1.31 -1.02; In 0: 2.79 0.14 0.54; O 87: 1.71 0.28 2.30; In 34: 0.47 -2.82 0.91; O 132: -1.31 0.52 -2.90; O 92: 1.52 -0.55 -3.00; In 52: 0.61 2.06 2.70; O 141: -2.84 1.85 0.80; O 94: -1.22 1.03 3.15; In 27: 2.52 1.31 -2.24; O 159: -3.60 -0.82 0.22; O 86: -1.36 3.32 -1.06; In 36: -3.10 0.27 2.11; O 95: 0.74 -2.34 2.90; O 111: -2.28 -1.57 2.71; In 25: 2.79 -2.02 -1.80; In 6: -0.62 -0.95 3.76", "nuclei": [{"nucleus": "²H of atom 174", "is": "a hydroxyl's H", "neighbours_(and_how_many_O_each_metal_has)": "nearest O at 0.968 and 2.17 Å; its O has Zn at 2.01 Å (4 O), In at 2.17 Å (5 O)", "C_Q_MHz": {"r²SCAN": 0.295, "LAK": 0.296, "HSE06": 0.297}, "η": {"r²SCAN": 0.02, "LAK": 0.02, "HSE06": 0.02}}, {"nucleus": "¹⁷O of atom 105", "is": "a hydroxyl's O", "neighbours_(and_how_many_O_each_metal_has)": "Zn at 2.01 Å (4 O), In at 2.17 Å (5 O); H at 0.968 Å", "from_the_defect_Å": 0.97, "in_the_perfect_film": "Zn at 1.92 Å (4 O), In at 2.12 Å (5 O), In at 2.20 Å (6 O)", "moved_from_there_Å": 1.14, "in_the_perfect_film_in_r²SCAN": {"C_Q_MHz": 2.89, "η": 0.6}, "C_Q_MHz": {"r²SCAN": -5.79, "LAK": -6.07, "HSE06": -5.83}, "η": {"r²SCAN": 0.49, "LAK": 0.43, "HSE06": 0.52}}, {"nucleus": "¹¹⁵In of atom 34", "is": "the most changed metal within 4 Å", "neighbours": "O at 2.02, 2.07, 2.09 and 2.13 Å; nearest metal In at 3.20 Å", "from_the_defect_Å": 3.0, "in_the_perfect_film": "O at 2.04, 2.09, 2.12, 2.17 and 2.22 Å; nearest metal Zn at 3.25 Å", "moved_from_there_Å": 0.17, "in_the_perfect_film_in_r²SCAN": {"C_Q_MHz": 243, "η": 0.19}, "C_Q_MHz": {"r²SCAN": 221, "LAK": 217, "HSE06": 235}, "η": {"r²SCAN": 0.78, "LAK": 0.79, "HSE06": 0.78}}], "other_atoms_within_4_Å": {"columns": "the atom (and its neighbours), its distance from the defect in Å, C_Q in MHz in the perfect film in r²SCAN, the same here in r²SCAN, LAK and HSE06, and η here in r²SCAN", "rows": ["O 134 (In3) 2.17 5.07 5.02 4.74 5.23 0.75", "Zn 63 (4 O) 2.38 23.1 -16.2 -16.4 -16.8 0.95", "O 112 (In3) 2.43 2.58 2.39 2.15 2.51 0.79", "In 44 (5 O, was 4 O) 2.65 -378 -215 -215 -229 0.26", "In 0 (5 O) 2.85 191 -215 -214 -228 0.99", "O 87 (In3) 2.88 -5.26 5.24 -5.00 5.52 0.98", "O 132 (InZn3) 3.23 -2.92 -2.21 -2.01 -2.38 0.01", "O 92 (In3Zn2) 3.41 2.05 1.77 1.68 1.84 0.35", "In 52 (5 O) 3.45 211 207 203 219 0.09", "O 141 (In3) 3.48 -3.64 3.39 3.11 3.63 0.58", "O 94 (In4) 3.53 3.34 3.37 3.02 3.64 0.41", "In 27 (6 O) 3.62 118 -96 -95 -102 0.92", "O 159 (In3) 3.70 3.95 4.54 4.18 4.80 0.82", "O 86 (In3) 3.74 5.23 5.45 4.98 5.78 0.20", "In 36 (6 O) 3.76 -227 -282 -279 -296 0.17", "O 95 (In4) 3.80 2.44 2.73 2.50 2.95 0.18", "O 111 (In3, was In4) 3.87 1.63 2.24 2.06 2.40 0.49", "In 25 (6 O) 3.88 146 118 117 125 0.68", "In 6 (5 O) 3.93 235 250 247 263 0.75"]}, "run_times": ["r²SCAN ground state, with core levels and field gradients, in VASP, 2 runs (174 to 175 atoms): 502 to 604 s each on 16 vCPUs (AMD EPYC, Intel Xeon).", "LAK ground state, with core levels and field gradients, in VASP (175 atoms): 790 s on 16 vCPUs (Intel Xeon).", "HSE06 ground state, with core levels and field gradients, in VASP (175 atoms): 3,318 s on 16 vCPUs (AMD EPYC)."]}